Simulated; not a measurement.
{"formula": "Li8TiO6", "space_group": "P6_3cm", "property": "electric field gradients and quadrupole couplings", "method": {"name": "r²SCAN", "program": "dft", "known_error": "In our tests on 74 crystals, 83 quadrupole couplings of various elements lay typically 10% from the measured ones, and within 25% four times in five, though small ones can be far off."}, "notes": ["The gradients are for atoms at rest. Vzz is the tensor's principal value of largest size. A coupling is the size of eQVzz/h, for the isotope's tabulated quadrupole moment Q (Stone, IAEA, INDC(NDS)-0833, 2021). A site's number counts its element's sites in the structure's order.", "The remaining notes are on the crystal's structure and ground state.", "In a wide-gap oxide of Ti, V, Nb, Ta, Mo or W, the gap in r²SCAN is typically 0 to 15% below the measured edge of absorption, by our tests."], "structure": {"cell": {"a": 5.523, "c": 10.72}, "sites": [["Li", "4b", "1/3", "2/3", 0], ["Li", "6c", 0.3148, 0, 0.1385], ["Li", "6c", 0.4005, 0, 0.7784], ["Ti", "2a", 0, 0, 0.4099], ["O", "2a", 0, 0, 0.238], ["O", "4b", "1/3", "2/3", 0.1908], ["O", "6c", 0.3142, 0, 0.9571]], "relaxed_in": "r²SCAN", "starting_structure": "a calculated one from the Materials Project"}, "values": {"sites": {"Li1": {"Vzz_1e21_V_per_m2": 0.008, "asymmetry": 0.0, "isotope": "7Li", "quadrupole_coupling_size_MHz": 0.0079, "highest_NQR_line_MHz": 0.004}, "Li2": {"Vzz_1e21_V_per_m2": -0.132, "asymmetry": 0.26, "isotope": "7Li", "quadrupole_coupling_size_MHz": 0.128, "highest_NQR_line_MHz": 0.065}, "Li3": {"Vzz_1e21_V_per_m2": 0.35, "asymmetry": 0.59, "isotope": "7Li", "quadrupole_coupling_size_MHz": 0.335, "highest_NQR_line_MHz": 0.177}, "Ti": {"Vzz_1e21_V_per_m2": 3.33, "asymmetry": 0.0, "Vzz_axis": "along c (towards a neighbouring O)", "isotope": "49Ti", "quadrupole_coupling_size_MHz": 19.9, "highest_NQR_line_MHz": 4.26}, "O1": {"Vzz_1e21_V_per_m2": 0.36, "asymmetry": 0.0, "isotope": "17O", "quadrupole_coupling_size_MHz": 0.221, "highest_NQR_line_MHz": 0.066}, "O2": {"Vzz_1e21_V_per_m2": 0.42, "asymmetry": 0.0, "isotope": "17O", "quadrupole_coupling_size_MHz": 0.262, "highest_NQR_line_MHz": 0.079}, "O3": {"Vzz_1e21_V_per_m2": 1.14, "asymmetry": 0.39, "isotope": "17O", "quadrupole_coupling_size_MHz": 0.707, "highest_NQR_line_MHz": 0.206}}}, "ground_state": {"method": "r²SCAN", "program": "dft", "energy_above_hull_meV_per_atom": 9, "magnetic_order": "none"}, "run_times": {"this_property": ["r²SCAN single point with electric field gradients (30 atoms, 196 k-points): 30 s on 4 vCPUs (Intel Xeon)."]}}